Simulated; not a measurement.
{"formula": "SnAs3", "space_group": "Pmm2", "property": "Bader charges", "method": {"name": "r²SCAN, with Bader's analysis of the density", "program": "our DFT code", "known_error": "In our tests on over 100 crystals, our DFT code's and VASP's mean charges of an element differed by 0.01 e in the median, and by about 0.3 e at most, in perchlorates, where our DFT code's match a calculation with all the electrons."}, "notes": ["Sites are numbered by element in the order of the structure's list, and are given only where an element's atoms differ by 0.05 e or more.", "A Bader charge is not an oxidation state: in a salt it's usually smaller, and in an alloy it also counts how the atoms share the space.", "Our own script averages the atoms' charges, and gives any maximum of the density on a bond between two like atoms of a non-metal or metalloid to those atoms.", "Electrons between the atoms, as in an electride, count as an atom's unless the density has a maximum there.", "The values leave out spin–orbit coupling."], "structure": {"cell": {"a": 3.878, "b": 5.532, "c": 4.343}, "sites": [["Sn", "1a", 0, 0, 0], ["As", "1b", 0, 0.5, 0.1375], ["As", "1c", 0.5, 0, 0.5709], ["As", "1d", 0.5, 0.5, 0.5084]], "relaxed_in": "r²SCAN", "starting_structure": "a calculated one from the Alexandria database"}, "values": {"mean_charges_e": {"Sn": 0.71, "As": -0.24}, "charges_of_unlike_sites_e": {"As1": -0.24, "As2": -0.48, "As3": 0.0}, "mean_basin_volumes_Å3": {"Sn": 22.3, "As": 23.6}}, "ground_state": {"method": "r²SCAN", "program": "our DFT code", "energy_above_hull_meV_per_atom": 78, "magnetic_order": "none"}, "notes_on_the_results": {"notes": ["The remaining notes are on the crystal's structure and ground state.", "Another structure of this formula, one built by analogy with a form of SnP₃, in space group R-3m, lies 78 meV per atom below the crystal."]}, "run_times": {"this_property": ["Our DFT code, r²SCAN single point with Bader charges (4 atoms, 2,288 k-points): 38 s on 4 vCPUs (Intel Xeon)."]}}